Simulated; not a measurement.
{"formula": "Li3CoGa3O8", "space_group": "R-3m", "property": "band gap", "method": {"name": "HSE06, without phonons or spin–orbit coupling", "program": "dft", "known_error": "In our tests on 44 magnetic insulators of 3d metals, HSE06 missed the measured gap, mostly an edge of absorption, by 0.7 eV on average, and was usually too wide."}, "notes": ["Whether the gap is direct is judged in the zone of the magnetic cell, which is twice as large as the crystal's primitive cell and folds its bands.", "Excitations within a partly filled d shell can absorb light far below this gap.", "The remaining notes are on the crystal's structure and ground state.", "r²SCAN+U can choose the wrong magnetic order, or give one to a crystal that really has none."], "caution": "The crystal's structure or ground state is in some doubt; see the notes after the results.", "structure": {"cell": {"a": 5.78, "c": 14.356}, "sites": [["Li", "9d", 0.5, 0, 0.5], ["Co", "3a", 0, 0, 0], ["Ga", "9e", 0.5, 0, 0], ["O", "6c", 0, 0, 0.2593], ["O", "18h", 0.1582, 0.8418, 0.0713]], "relaxed_in": "r²SCAN+U (U = 2.3 eV on Co)", "starting_structure": "a calculated one from the Alexandria database"}, "values": {"band_gap_eV": 3.23, "gap_type": "indirect, but nearly direct", "least_direct_gap_eV": 3.24, "sizes_of_the_largest_moments_within_atomic_spheres_μB": {"Co": 1.04}}, "ground_state": {"method": "r²SCAN+U", "program": "dft", "energy_above_hull_meV_per_atom": 53, "band_gap_eV": 2.03, "magnetic_order": "antiferromagnetic", "kind_of_order_is_decided_in_this_method": false}, "notes_on_the_results": {"notes": ["The remaining notes are on the crystal's structure and ground state.", "The magnetic order is undecided, since the lowest states are too close to rank with confidence.", "The gap depends on the order: in r²SCAN+U and on the same k-points, another state, with a net moment of 1.0 μB per formula unit, has a gap that is 0.19 eV narrower."]}, "run_times": {"this_property": ["HSE06 single point with band energies (30 atoms, 24 k-points, bands at 6 k-points, spin-polarised): 1.9 min on 16 vCPUs (Intel Xeon)."]}}